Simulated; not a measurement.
{"formula": "Lu2Sn2O7", "space_group": "Fd-3m", "property": "barrier to an ion's migration", "of": {"ion": "O", "charge": -2, "mechanism": "vacancy", "path": "the easiest"}, "method": {"name": "r²SCAN in a supercell, on paths from nudged elastic bands in the learned potential PET-MAD", "program": "The DFT code, with UPET 0.3.1 and ASE 3.30 for the paths", "known_error": "For doubly charged ions in crystals without moments we have compared only four barriers with measurements, which plain r²SCAN missed by 0.1 to 0.3 eV, three of them too low."}, "notes": ["The barrier is the least energy, above the lowest form of one isolated vacancy, at which the hops that were found join into an endless path. The energy to make the vacancy, its binding to other defects, and zero-point motion are left out.", "The supercell has 88 atoms and repeats every 10.3 Å, with the crystal's lattice held. The vacancy is made by removing O²⁻, against a uniform background charge, so no polaron goes with it.", "The potential's own values come from structures that the learned potential PET-MAD relaxed and DFT didn't. The potential was trained on r²SCAN, and has no notion of charge.", "Within one search, any second potential only recalculates the energies, with no atom moved, and its figures aren't given here.", "An element's sites are numbered in the order in which the structure lists them.", "Fixed settings of the search for hops, unless a run says otherwise: BFGS relaxes the defect's forms to 0.015 eV/Å or for 150 steps, whichever comes first. A band starts with 5 to 9 images between its ends, and has springs of 1 eV/Å² and the improved tangent. FIRE moves it to 0.3 eV/Å or for 25 steps, and then, with its top image climbing and looser limits for the others, to 0.04 eV/Å or for 80 steps. A band that passes a resting place is split there. A top image that hasn't settled is then moved on its own, by BFGS. A hop is given up if its ends relax to other places, if over 0.12 eV/Å is left on its top image, or if an atom jumps over 2.2 Å between images. In a larger cell BFGS relaxes each form and saddle to 0.01 eV/Å or for 110 steps, with a saddle kept from moving along its band. Any band still running 120 minutes into the search is stopped, and so is any relaxation at 180 minutes.", "Fixed settings of DFT's correction of a hop: it takes up to 10 quasi-Newton steps, which start from the potential's force constants and move no atom over 0.2 Å. They end once the next is predicted to change the energy by under 0.02 eV, or 0.06 after the last that is allowed, and that change is added. A saddle whose first forces reach 0.15 eV/Å (rms) is also tested by a step off it, if any step is left.", "The values leave out spin–orbit coupling.", "The remaining notes are on the crystal's structure and ground state.", "The gap in r²SCAN is typically 20 to 30% too narrow, by our tests."], "caution": "Some of these results are doubtful; see the notes after them.", "structure": {"origin_choice": 2, "cell": {"a": 10.3}, "sites": [["Lu", "16c", 0, 0, 0], ["Sn", "16d", 0.5, 0.5, 0.5], ["O", "8a", 0.125, 0.125, 0.125], ["O", "48f", 0.4098, 0.125, 0.125]], "relaxed_in": "r²SCAN", "starting_structure": "a calculated one from the Materials Project"}, "values": {"barrier_eV": 0.76, "path_crosses_the_crystal": "in all three directions", "hops_calculated_in_DFT": [{"between": "O2 and O2", "length_Å": 2.62, "saddle_above_the_lowest_form_eV": 0.76}], "neighbours_of_the_moving_ion": {"at_the_limiting_saddle": "1 Sn at 1.92 Å and 1 Lu at 2.09 Å", "nearest_other_atom_there": "O at 2.75 Å", "nearest_Sn_there_had_they_not_moved": "1.77 Å", "nearest_Sn_when_it_is_on_its_lattice_site": "2 at 2.04 Å"}, "by_the_learned_potential_alone": {"barrier_without_size_correction_eV": null, "energies_along_the_limiting_hop_without_size_correction_eV": [0.0, 0.67, 1.45, 1.69, 1.39, 0.57, 0.02], "limiting_hop_bows_by_Å": 0.2}}, "ground_state": {"method": "r²SCAN", "program": "dft", "energy_above_hull_meV_per_atom": 0, "magnetic_order": "none"}, "notes_on_the_results": {"notes": ["As the potential relaxes it in this supercell, without DFT, the vacancy is lowest at O2. It is 2.53 eV higher at O1.", "The barrier isn't corrected for the strain between the defect and its periodic copies, which is often worth 0.1 eV. The potential's correction, from a cell of 176 atoms (14.6 Å), wasn't applied, since the potential is too far from r²SCAN here. By a sum over point charges, the charge's interaction with its copies makes the barrier too high by about 0.4 eV divided by the static permittivity, which wasn't calculated.", "On the potential's vacancy and saddle, r²SCAN found forces of 0.60 eV/Å (rms). Relaxing them in r²SCAN moved atoms by up to 0.43 Å. That took 4 steps for the vacancy and 1 step for the saddle.", "The potential's own barrier has no value, since the top of a hop that may decide the barrier changes from 1.69 to 1.01 eV between supercells of 88 and 176 atoms. Taken as they stand, its energies give 1.69 eV in this supercell.", "The search follows a limited number of forms and hops, and can miss a lower path. Of 4 candidate hops, 3 were followed to a saddle."]}, "run_times": {"this_property": ["The learned potential PET-MAD, relaxations and nudged elastic bands for a vacancy's hops (87 atoms, at least 3 paths, minima and saddles relaxed again with 175 atoms): 4.3 min on 16 vCPUs (AMD EPYC).", "The learned potential PET-MAD, finite-difference Hessian to precondition DFT's steps, 2 runs (87 atoms): 89 to 92 s each on 4 vCPUs (AMD EPYC).", "r²SCAN single point, 7 runs (87 atoms, 1 k-point, charged cell): 17 to 23 s each on 4 vCPUs (AMD EPYC), summing to 2.4 min.", "Together these used 90 vCPU-minutes."]}}